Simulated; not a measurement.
{"formula": "Mg3Pt12Sn", "space_group": "P4/mmm", "property": "Mössbauer parameters", "of": {"nucleus": "119Sn"}, "method": {"name": "r²SCAN", "program": "dft", "known_error": "In our tests its isomer shifts missed 27 measured ones by 0.12 mm/s on average, and its splittings were typically a quarter off, and too large for tin(II)."}, "notes": ["The parameters are for atoms at rest. Velocities are for the γ ray of 23.87 keV. The splitting has the sign of eQVzz, for the excited level's tabulated quadrupole moment Q of −132 mb (Stone, IAEA, INDC(NDS)-0833, 2021).", "The isomer shift is against CaSnO₃ or SnO₂, from the density at the nucleus by a straight line that is fitted to the measured shifts of 27 sites. How well it ranks similar crystals hasn't been tested.", "Spin–orbit coupling is left out, which can move the gradients at and beside Pt and Sn. In our tests it moved some heavy elements' by next to nothing, and Bi's in Bi₂Se₃ by over half."], "values": {"sites": {"Sn": {"isomer_shift_mm_per_s": 1.5, "quadrupole_splitting_mm_per_s": -0.17, "Vzz_1e21_V_per_m2": 2.1, "asymmetry": 0, "Vzz_axis": "along c"}}}, "structure": {"cell": {"a": 3.949, "c": 15.837}, "sites": [["Mg", "1a", 0, 0, 0], ["Mg", "2g", 0, 0, 0.2463], ["Pt", "1c", 0.5, 0.5, 0], ["Pt", "1d", 0.5, 0.5, 0.5], ["Pt", "2h", 0.5, 0.5, 0.2469], ["Pt", "4i", 0, 0.5, 0.1233], ["Pt", "4i", 0, 0.5, 0.3697], ["Sn", "1b", 0, 0, 0.5]], "relaxed_in": "r²SCAN", "starting_structure": "a calculated one from the Alexandria database"}, "ground_state": {"method": "r²SCAN", "program": "dft", "energy_above_hull_meV_per_atom": 2, "magnetic_order": "none"}, "notes_on_the_results": {"notes": ["By Löwdin's projections, Sn's valence shell holds 1.49 s and 2.63 p electrons, of which the p orbital along the axis of Vzz holds 0.88 electrons, and the two across it 0.87 each on average. These counts move charge from anions to cations, so they compare only between sites with like neighbours, and to about 0.03 electron. In our tests an imbalance of under 0.2 electron followed the gradient poorly. In a few test crystals an s electron was worth about +3.6 mm/s of shift, and a p electron −0.4."]}, "run_times": {"this_property": ["r²SCAN single point with electric field gradients (16 atoms, 768 k-points): 9 s on 16 vCPUs (AMD EPYC).", "r²SCAN single point with electric field gradients (16 atoms, 392 k-points): 48 s on 4 vCPUs (Intel Xeon).", "r²SCAN single point (16 atoms, 864 k-points): 45 s on 16 vCPUs (Intel Xeon).", "Together these used 18 vCPU-minutes."]}}